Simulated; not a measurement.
{"formula": "Ba2SrBN3", "space_group": "P4/mmm", "property": "band gap", "method": {"name": "HSE06, without phonons or spin–orbit coupling, but for the values that name the coupling", "program": "dft", "known_error": "In our tests on 150 semiconductors to which it gave 1 to 4 eV, HSE06 missed the measured gap by 0.3 eV on average, and was up to about 1 eV too narrow in ionic ones."}, "values": {"band_gap_eV": 1.81, "gap_type": "indirect", "valence_top_at": "M", "conduction_bottom_at": "Γ", "least_direct_gap_eV": 1.87, "least_direct_gap_at": "Γ", "band_gap_with_spin_orbit_eV": 1.8}, "structure": {"cell": {"a": 4.027, "c": 8.561}, "sites": [["Ba", "2g", 0, 0, 0.2906], ["Sr", "1c", 0.5, 0.5, 0], ["B", "1d", 0.5, 0.5, 0.5], ["N", "1a", 0, 0, 0], ["N", "2h", 0.5, 0.5, 0.342]], "relaxed_in": "r²SCAN", "starting_structure": "a calculated one, made by putting other elements into a structure from the Materials Project or the Crystallography Open Database and relaxing it with the learned potential PET-OMat"}, "ground_state": {"method": "r²SCAN", "program": "dft", "energy_above_hull_meV_per_atom": 11, "band_gap_eV": 1.13, "magnetic_order": "none"}, "notes_on_the_results": {"notes": ["The gap with spin–orbit coupling is HSE06's, less the 0.01 eV that the coupling takes from the gap in r²SCAN on this structure."]}, "run_times": {"this_property": ["HSE06 single point with band energies (7 atoms, 128 k-points, bands at 1 k-point): 14 s on 16 vCPUs (AMD EPYC).", "r²SCAN+SOC single point with band energies (7 atoms, 64 k-points, with a search for the band edges over many further k-points): 8 s on 16 vCPUs (AMD EPYC).", "Together these used 5.9 vCPU-minutes.", "Of these, the runs added for a study of the band edges with spin–orbit coupling (methods run: r²SCAN+SOC) used 2.1 vCPU-minutes.", "A calculation may also rest on runs that weren't added for it."]}}